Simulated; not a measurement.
{"formula": "LiTl2MnBr5", "space_group": "Cmc2_1", "property": "magnetic ground state among collinear orders", "method": {"name": "r²SCAN+U+rVV10 (U = 1.7 eV on Mn)", "program": "dft", "known_error": "On oxides and halides with a U in our tests, it told rightly whether a magnet has a net moment or is an antiferromagnet in 158 of 184, missed measured ordered moments by 0.3 μB on average, and gave an order to 10 of 11 that really have none. Its competing phases and elements may have used any of our builds. Put on one zero, their energies agreed within 0.13 meV per atom in nine of ten, but about one magnetic run in fifty ended in another state."}, "notes": ["The moments are spins alone, and a site's is that within a sphere whose radius is about 0.4 of its atom's shortest bond.", "A label such as Br3 counts that element's sites, in the structure's order.", "The values with spin–orbit coupling rest on a further run, with no atom moved and the spins started along c. All the others leave it out.", "In our tests on five chlorides and bromides, the gap in r²SCAN with a U was up to 1.5 eV too narrow.", "With spin–orbit coupling a gap in r²SCAN+U+rVV10 is usually too narrow, so it needn't be nearer the real one than the gap without."], "caution": "Some of these results are doubtful; see the notes after them.", "values": {"magnetic_order": "antiferromagnetic", "kind_of_order_is_decided_in_this_method": false, "net_moment_μB_per_formula_unit": 0.0, "site_moments_μB": {"Mn": [4.55, -4.55], "Br3": [0.03, -0.03], "Br4": [0.04, -0.04]}, "with_spin_orbit": {"sizes_of_spin_moments_μB": {"Mn": 4.55}}, "without_it_on_the_same_k_points": {"sizes_of_spin_moments_μB": {"Mn": 4.55}}, "list_of_orders": [{"order": "spins opposed in none of the Mn–Mn pairs at 4.11 Å, all at 7.25 Å and all at 9.60 Å", "energy_meV_per_magnetic_atom": -0.5}, {"order": "the ground state's order (spins opposed in none of the Mn–Mn pairs at 4.11 Å, all at 7.25 Å and none at 9.60 Å)", "energy_meV_per_magnetic_atom": -0.4}, {"order": "spins opposed in none of the Mn–Mn pairs at 4.11 Å, half at 7.25 Å and all at 9.60 Å", "energy_meV_per_magnetic_atom": -0.3}, {"order": "spins opposed in none of the Mn–Mn pairs at 4.11 Å, half at 7.25 Å and none at 9.60 Å", "energy_meV_per_magnetic_atom": -0.2}, {"order": "spins opposed in all of the Mn–Mn pairs at 4.11 Å, half at 7.25 Å and half at 9.60 Å", "energy_meV_per_magnetic_atom": -0.1}, {"order": "parallel spins", "energy_meV_per_magnetic_atom": 0}]}, "structure": {"cell": {"a": 4.107, "b": 18.756, "c": 13.547}, "sites": [["Li", "4a", 0, 0.0597, 0], ["Tl", "4a", 0, 0.3692, 0.1355], ["Tl", "4a", 0, 0.3934, 0.7633], ["Mn", "4a", 0, 0.292, 0.425], ["Br", "4a", 0, -0.0024, 0.1581], ["Br", "4a", 0, 0.1519, 0.4448], ["Br", "4a", 0, 0.1913, 0.0613], ["Br", "4a", 0, 0.2175, 0.7928], ["Br", "4a", 0, 0.4362, 0.3971]], "relaxed_in": "r²SCAN+U+rVV10 (U = 1.7 eV on Mn)", "starting_structure": "a calculated one from the Alexandria database"}, "ground_state": {"method": "r²SCAN+U+rVV10", "program": "dft", "energy_above_hull_meV_per_atom": 22}, "notes_on_the_results": {"notes": ["By their coarse meshes of k-points, the list's energies can be several meV off.", "The lowest orders that were compared lie within 1 meV per magnetic atom of each other, so in this method the crystal would order only below about 10 K, if at all, unless other pairs of spins couple more strongly.", "The magnetic order is undecided, since the lowest states are too close to rank with confidence. One of them has a net moment of 5.0 μB per formula unit, and the values are for another. Spins are parallel out to 4.11 Å, and opposed in all of the Mn–Mn pairs at 7.25 Å and in none at 8.21 Å. The spins form alternating (001) layers, 6.8 Å apart.", "This is the lowest state found from seven collinear starts. The list's distances and energies, per Mn, are from rougher runs with fewer k-points, on the structure relaxed from parallel spins. With the full k-points, and relaxed only where that promised a gain, this state lies 0.4 meV per Mn below parallel spins. Relaxing this order promised next to no gain, so its structure is the one to which the parallel start relaxed. The order that is lowest in the list has no final run to set against this one, so the pattern of the opposed spins is in doubt. The list leaves out further states, from −0.2 up."]}}